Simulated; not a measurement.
{"formula": "CoSn(SO4)2", "space_group": "P-1", "property": "refractive index and optical absorption", "method": {"name": "r²SCAN+U by independent particles, moved to HSE06's gap, without excitons, local fields, phonons or spin–orbit coupling", "program": "dft", "known_error": "We have no test on magnets, and in our tests on 54 other crystals with direct gaps over 1.2 eV, it missed the refractive index measured below the gap by 3% on average."}, "notes": ["In a magnet one shift for all transitions is crude, and those within an ion's own shell, which colour many such crystals, are missing.", "The onsets share the error of HSE06's gap. In our tests on 44 magnetic insulators of 3d metals, HSE06 missed the measured gap, mostly an edge of absorption, by 0.7 eV on average, and was usually too wide.", "The remaining notes are on the crystal's structure and ground state.", "The crystal's structure is within 0.1 Å of space group C2/m.", "In our tests on oxides, the gap in r²SCAN with a U missed measured ones by 0.5 eV on average, and was about as often too wide as too narrow.", "r²SCAN+U can choose the wrong magnetic order, or give one to a crystal that really has none.", "With a U, an order of the d orbitals can distort a crystal far more than it really does."], "structure": {"cell": {"a": 4.807, "b": 4.83, "c": 7.403, "alpha": 87.06, "beta": 86.69, "gamma": 65.9}, "sites": [["Co", "1a", 0, 0, 0], ["Sn", "1b", 0, 0, 0.5], ["S", "2i", 0.3674, 0.3687, 0.7787], ["O", "2i", 0.237, 0.7078, 0.7876], ["O", "2i", 0.2472, 0.2459, 0.9327], ["O", "2i", 0.2934, 0.7509, 0.2123], ["O", "2i", 0.2984, 0.2942, 0.6001]], "relaxed_in": "r²SCAN+U (U = 2.3 eV on Co)", "starting_structure": "a calculated one from the Alexandria database"}, "values": {"refractive_index_at_long_wavelengths": 1.78, "electronic_permittivity": 3.19, "refractive_index_at_589_nm": 1.81, "refractive_index_at_589_nm_by_polarisation": {"at 10° from a": 1.8, "nearly perpendicular to the ac plane": 1.81, "at 14° from c": 1.83}, "birefringence_at_long_wavelengths": 0.033, "birefringence_at_589_nm": 0.032, "abbe_number": 40, "onset_of_direct_absorption_at_1_per_μm_eV": 5.04, "onset_above_band_gap_eV": 0.31, "onset_of_direct_absorption_at_10_per_μm_eV": 5.66, "direct_absorption_at_589_nm_per_μm": 0, "efficiency_of_an_ideal_solar_cell_0.5_μm_thick_by_direct_absorption_percent": 0.0}, "ground_state": {"method": "r²SCAN+U", "program": "dft", "energy_above_hull_meV_per_atom": 49, "magnetic_order": "antiferromagnetic"}, "notes_on_the_results": {"notes": ["Every transition is moved up by 1.18 eV, which makes the least direct gap 4.74 eV, as in HSE06. That is also its band gap, to within 0.02 eV.", "The transition across r²SCAN+U's least direct gap is forbidden or nearly so: its Kane energy 2|p|²/m is under 0.01 eV. The first transition at that point whose mean Kane energy is 1 eV or more lies 1.28 eV higher.", "Some polarisation reaches 1 per μm at 4.89 eV, and at 5.64 eV all of them do, a spread of 0.75 eV. The first polarisation lies nearly perpendicular to the ab plane and the last perpendicular to the ab plane, 4° apart. In between, the strongest absorption falls back to 0.58 per μm, at 5.38 eV.", "Up to 12 eV, the mean ε₂, smoothed, has peaks of 2.7 at 6.4 eV, 3.3 at 7.8 eV, 2.2 at 8.9 eV and 3.8 at 11.8 eV.", "The remaining notes are on the crystal's structure and ground state.", "The crystal's relaxation began in space group C2/m with 12 atoms in the primitive cell, and didn't keep that symmetry."]}, "run_times": {"this_property": ["HSE06 single point with band energies (24 atoms, 16 k-points, bands at 1 k-point, spin-polarised): 62 s on 16 vCPUs (AMD EPYC).", "r²SCAN+U single point with independent-particle optics, 2 runs (24 atoms, 128 k-points, spin-polarised): 77 s (1 k-point for the optics, 51 empty bands) and 26 min (79 empty bands) on 16 vCPUs (AMD EPYC).", "Together these used 7.5 vCPU-hours."]}}